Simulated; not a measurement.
{"material": "amorphous Zr₅₉Si₂₆Al₁₅", "family": "amorphous metals", "design": {"base": "Zr", "second": "Si", "second_percent": 26, "third": "Al", "third_percent": 15, "fourth": null, "fourth_percent": 0}, "nominal_atomic_percent": {"Al": 15.0, "Si": 26.0, "Zr": 59.0}, "method": "The learned potential PET-MAD-S 1.6 cooled 6 melts of about 100 atoms (starting temperature 2200 to 2800 K) at 24 to 31 K/ps, with its pressure corrected to DFT's, to 45% of their starting temperature, and then to 300 K in a few ps. r²SCAN then relaxed each glass's atoms and volume at 0 K. So fast a quench leaves more disorder than a real glass has, and the composition may really crystallise or unmix. VASP then calculated the cells in r²SCAN at one k-point, without spin. A cell counts as relaxed if no force is over 0.15 eV/Å. For the moduli, our DFT code relaxed the atoms of each cell further, to a tolerance of 0.01 eV/Å, in r²SCAN at one k-point, at VASP's volume and with spin treated as in VASP. In the cells that gave moduli, no atom moved by more than 0.11 Å. Our DFT code then relaxed the atoms again under each of six strains, at ±1%. A cell gives no moduli if an atom then moves by over 0.15 Å. The cells that stay elastic may be stiffer than the others. A standard error from two or three cells can be far too small. One k-point is coarse for a metal, so a finer mesh could move the moduli either way. The moduli are Voigt's averages, an upper bound. Neighbours are counted within the mean of their solid-angle shells, and their means are over the atoms. The mean bond length averages each kind of bond's median. In the list of neighbours alone, the pairs of Zr with any metal are instead counted up to the first minimum in each pair's radial distribution function, pooled over our metallic glasses: 3.84 Å for Al–Zr and 4.18 Å for Zr–Zr. Those minima are broad, and cutoffs that were 0.1 Å shorter would lower the count around Zr by 2%. The longest of those pairs needn't touch. The solid-angle shells leave out a large atom's furthest neighbours, so the mean coordination number is under this list's average of 12.9, and the mean bond length is shorter than it would be over this list's pairs. Counts up to those minima weren't in the check against measurements. The formation energy is from the elements' crystals and molecules, whose runs had their own cutoff and k-meshes, with no correction.", "check_against_measurements": {"summary": "Against measurements on amorphous metals, this method's mean error, and its root-mean-square error in a change, were: density 3% high and 9% (31 cases); Young's modulus 9% low and 17% (58 cases, and 2 with no value). Over amorphous materials of all sorts, they were 1% high and 2% for 50 bond lengths, and 1% high and 13% for 53 coordination numbers. No formation energy or thermal conductivity was compared. Magnetisations were compared almost only for alloys rich in Fe, Co and Ni. The spins start parallel, so a dilute alloy can keep a moment here and really be no ferromagnet, as Co₄₅Y₅₅ did, with 0.12 T. Moduli for which DFT relaxed the atoms under strain, as here, weren't compared with measurements. In those that were, a learned potential proposed how the atoms shift, which relaxes them less fully, and so gives stiffer values. So this record's method is probably further below measured moduli, on average, than that comparison shows.", "properties": {"density": {"bar": "missed, with an error in a change of 9%, against a bar of 5.5% and 80% for predicting no change", "least_change_taken_as_resolved": "10%"}, "Young's modulus": {"bar": "unchecked", "least_change_taken_as_resolved": "22%"}}}, "caution": "Some of these results are doubtful; see the notes after them.", "density_g_per_cm3": {"mean": 5.506, "standard_error": 0.008, "cells": 6}, "youngs_modulus_gpa": {"mean": 114.934, "standard_error": 5.8, "cells": 3}, "mean_coordination": {"mean": 11.843, "standard_error": 0.041, "cells": 6}, "mean_bond_length_angstrom": {"mean": 3.033, "standard_error": 0.005, "cells": 6}, "formation_energy_ev_per_atom": {"mean": -0.522, "standard_error": 0.007, "cells": 6}, "reuss_lower_bound_on_youngs_modulus_gpa": 109.607, "neighbours": {"Al": {"Al": {"number": 1.156, "median_distance_angstrom": 2.772}, "Si": {"number": 1.656, "median_distance_angstrom": 2.696}, "Zr": {"number": 8.378, "median_distance_angstrom": 3.002}}, "Si": {"Al": {"number": 0.955, "median_distance_angstrom": 2.696}, "Si": {"number": 0.821, "median_distance_angstrom": 2.92}, "Zr": {"number": 7.788, "median_distance_angstrom": 2.813}}, "Zr": {"Al": {"number": 2.13, "median_distance_angstrom": 3.002}, "Si": {"number": 3.432, "median_distance_angstrom": 2.813}, "Zr": {"number": 9.316, "median_distance_angstrom": 3.394}}}, "notes_on_the_results": {"remarks": ["Cell 1 gave no elastic constants. An atom moved by over 0.15 Å under a strain of 1%, which doesn't count as elastic.", "Cell 2 gave no elastic constants. An atom moved by over 0.15 Å under a strain of 1%, which doesn't count as elastic.", "Cell 4 gave no elastic constants. An atom moved by over 0.15 Å under a strain of 1%, which doesn't count as elastic.", "For Si–Si, over half of the pairs counted lie more than 0.4 Å beyond the sum of their covalent radii, so the figures may take in near contacts as well as bonds."]}, "run_times": ["tight r²SCAN relaxation in our DFT code, 6 runs (96 to 104 atoms): 22 to 67 s each on 16 vCPUs (AMD EPYC, Intel Xeon).", "r²SCAN relaxations in our DFT code at a strain of each sign, 24 runs (96 to 104 atoms): 31 to 112 s each on 16 vCPUs (AMD EPYC, Intel Xeon)."]}